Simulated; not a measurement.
{"formula": "SrAuScSe3", "space_group": "Pnma", "property": "Mössbauer parameters", "of": {"nucleus": "197Au"}, "method": {"name": "r²SCAN", "program": "dft", "known_error": "Those of linear gold(I) were 11 to 38% too small, and those of square-planar gold(III) up to 1.9 mm/s off, most of all where the measured one is near zero."}, "notes": ["Spin–orbit coupling is left out, which can move the gradients at and beside Au. In our tests it moved some heavy elements' by next to nothing, and Bi's in Bi₂Se₃ by over half."], "structure": {"cell": {"a": 13.612, "b": 4.033, "c": 10.545}, "sites": [["Sr", "4c", 0.2278, 0.25, 0.0545], ["Au", "4c", 0.5058, 0.25, 0.5972], ["Sc", "4c", 0.0102, 0.25, 0.3302], ["Se", "4c", 0.0994, 0.25, 0.5609], ["Se", "4c", 0.3606, 0.25, 0.758], ["Se", "4c", 0.3731, 0.25, 0.36]], "relaxed_in": "r²SCAN", "starting_structure": "a calculated one from the Open Quantum Materials Database"}, "values": {"sites": {"Au": {"isomer_shift_mm_per_s": null, "quadrupole_splitting_mm_per_s": 1.62, "Vzz_1e21_V_per_m2": 15.3, "asymmetry": 0.08, "Vzz_axis": "at 71° to its shortest bond (to Se)"}}}, "ground_state": {"method": "r²SCAN", "program": "dft", "energy_above_hull_meV_per_atom": 65, "magnetic_order": "none"}, "notes_on_the_results": {"notes": ["The parameters are for atoms at rest. Velocities are for the γ ray of 77.3 keV. The splitting has the sign of eQVzz, for the ground level's tabulated quadrupole moment Q of +547 mb (Stone, IAEA, INDC(NDS)-0833, 2021).", "At Au the isomer shift comes out as −1.16 mm/s.", "By Löwdin's projections in the DFT code, Au's d orbitals hold 9.73 electrons, and dxy + dx²−y² − (dxz + dyz)/2 − dz² is −0.02, with z along the axis of Vzz. These counts move charge from anions to cations, so they compare only between sites with like neighbours, and to about 0.03 electron. A positive imbalance makes Vzz more positive, but uneven p orbitals, which aren't counted, often outweigh it.", "The isomer shift is against a source in Pt, from the density at the nucleus by a straight line that is fitted to the measured shifts of 12 sites. It misses those by nearly a fifth of their range, so the shift isn't given as a value.", "The remaining notes are on the crystal's structure and ground state.", "At its size, the gap in r²SCAN is typically 20 to 40% too narrow, by our tests, and can be under half the real one."]}, "run_times": {"this_property": ["r²SCAN single point with electric field gradients (24 atoms, 72 k-points): 41 s on 4 vCPUs (Intel Xeon).", "r²SCAN single point (24 atoms, 72 k-points): 26 s on 16 vCPUs (Intel Xeon).", "Together these used 9.7 vCPU-minutes."]}}